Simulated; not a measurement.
{"formula": "TaNb6Ru5", "space_group": "Cmmm", "property": "relaxed structure and formation energy", "method": {"name": "r²SCAN", "program": "dft", "known_error": "On alloys and other crystals with few anions or none in our tests, it missed measured formation enthalpies by 0.05 eV per atom and volumes by 1.5% on average. Its competing phases and elements may have used any of our builds. Put on one zero, their energies agreed within 0.13 meV per atom in nine of ten, but about one magnetic run in fifty ended in another state."}, "notes": ["The values with spin–orbit coupling rest on a further run, with no atom moved and the spins started along c. All the others leave it out.", "The hull is built from a list of measured and predicted phases of these elements, in the same method. Most of those were relaxed by a learned potential and then loosely by DFT, which in a few left the potential's cell as it was.", "In our tests the cohesive energies of 22 transition metals missed by 0.4 eV per atom on average, and a compound carries its elements' errors in proportion.", "The states at the Fermi level are averaged over about 0.1 eV.", "A label such as Nb1 counts that element's sites, in the structure's order.", "The formation energy is relative to bcc Ta, bcc Nb and hcp Ru.", "Our list of phases has no other structure of this formula, so none was compared."], "caution": "Some of these results are doubtful; see the notes after them.", "values": {"formation_energy_eV_per_atom": -0.24, "energy_above_hull_meV_per_atom": 74, "cohesive_energy_eV_per_atom": 6.74, "band_gap_eV": 0.0, "states_at_fermi_level_per_eV_per_atom": 0.92, "unenhanced_sommerfeld_coefficient_mJ_per_K2_per_mol_of_atoms": 2.17, "density_g_per_cm3": 10.71, "volume_Å3_per_atom": 16.07, "magnetic_order": "ferromagnetic", "kind_of_order_is_decided_in_this_method": false, "net_moment_μB_per_formula_unit": 0.53, "formation_energy_with_spin_orbit_eV_per_atom": -0.242, "band_gap_with_spin_orbit_eV": 0.0, "dimensions_of_bonding": 3, "is_polar": false, "nearest_neighbours_Å": {"Nb–Ru": 2.73, "Ta–Nb": 2.74}, "neighbours": {"Ta": "8 Nb (4 at 2.74 and 4 at 2.76 Å) and 6 Ru (2 at 3.19 and 4 at 3.21 Å)", "Nb1": "6 Ru (2 at 2.74, 2 at 2.77 and 2 at 2.81 Å), 2 Ta at 2.76 Å and 6 Nb (4 at 3.16, 1 at 3.17 and 1 at 3.21 Å)", "Nb2": "7 Ru (1 at 2.73 and 6 at 2.75 Å), 1 Ta at 2.74 Å and 6 Nb (2 at 3.16, 2 at 3.19 and 2 at 3.20 Å)", "Ru1": "8 Nb (4 at 2.74 and 4 at 2.75 Å), 4 Ru at 3.19 Å and 2 Ta at 3.19 Å", "Ru2": "8 Nb (2 at 2.73, 4 at 2.75 and 2 at 2.81 Å), 4 Ru (2 at 3.10 and 2 at 3.19 Å) and 2 Ta at 3.21 Å", "Ru3": "8 Nb (6 at 2.75 and 2 at 2.77 Å) and 6 Ru (2 at 3.14 and 4 at 3.19 Å)"}, "lowest_mixture_of_other_formulas": [{"formula": "Nb2Ru", "space_group": "P-3m1", "share_of_atoms": 0.5, "formation_energy_eV_per_atom": -0.275, "structure_is_from": "OQMD"}, {"formula": "TaNb5Ru6", "space_group": "Immm", "share_of_atoms": 0.4, "formation_energy_eV_per_atom": -0.335, "structure_is_by_analogy": true}, {"formula": "TaRu", "space_group": "P2/m", "share_of_atoms": 0.1, "formation_energy_eV_per_atom": -0.429, "structure_is_from": "our own calculations"}], "energy_above_that_mixture_meV_per_atom": 74}, "structure": {"cell": {"a": 4.477, "b": 13.502, "c": 6.381}, "sites": [["Ta", "2a", 0, 0, 0], ["Nb", "4l", 0, 0.5, 0.2519], ["Nb", "8n", 0, 0.1654, 0.2497], ["Ru", "2d", 0, 0, 0.5], ["Ru", "4i", 0, 0.3292, 0], ["Ru", "4j", 0, 0.3316, 0.5]], "relaxed_in": "r²SCAN", "before_relaxation": {"source": "a calculated one from the Alexandria database", "space_group": "P2/m", "cell": {"a": 4.585, "b": 6.305, "c": 7.106, "beta": 106.61}, "sites": [["Ta", "1a", 0, 0, 0], ["Nb", "2j", 0.5, 0.2509, 0], ["Nb", "4o", 0.1537, 0.251, 0.3369], ["Ru", "1b", 0, 0.5, 0], ["Ru", "2m", 0.3548, 0, 0.6693], ["Ru", "2n", 0.3621, 0.5, 0.6753]]}}, "notes_on_the_results": {"notes": ["DFT reaches this structure both by itself and after a learned potential has taken the relaxation's first steps. No distortion of lower symmetry was looked for, except any that an order of spins or orbitals brings, so the crystal may be unstable against one.", "The crystal's relaxation began in space group P2/m with 12 atoms in the primitive cell, and ended within 0.03 Å of the higher symmetry of space group Cmmm.", "The magnetic order is undecided, since the lowest states are too close to rank with confidence. DFT often gives a metal weak moments that the real one lacks, so this one's may not be real.", "Its states at the Fermi level have no value with spin–orbit coupling, since the ground state and the further runs with it and without it don't all have the same net moment, which may or may not be the coupling's doing.", "The moments vanish in a run with spin–orbit coupling, so the magnetic order that is given may exist only without it."]}, "run_times": {"relaxation_and_ground_state": ["The learned potential PET-MAD, first guess at the structure, which DFT may not use (12 atoms): 10 s on 4 vCPUs (AMD EPYC).", "r²SCAN single point, 8 runs (12 atoms): from 23 s (162 k-points, light settings) to 72 s (162 k-points, spin-polarised, light settings) on 4 vCPUs (Intel Xeon), summing to 5.8 min.", "r²SCAN single point, 12 runs (spin-polarised): from 16 s (24 atoms, 100 k-points, light settings) to 2.7 min (24 atoms, 96 k-points, light settings) on 16 vCPUs, summing to 15 min.", "r²SCAN relaxation, 6 runs (12 atoms): from 12 s (192 k-points, 2 steps) to 3.1 min (192 k-points, spin-polarised, 9 steps) on 16 vCPUs (Intel Xeon), summing to 6.9 min.", "r²SCAN single point with band energies (12 atoms, 480 k-points, bands at 214 k-points, spin-polarised): 84 s on 16 vCPUs (Intel Xeon).", "r²SCAN single point with density of states, 2 runs (12 atoms, 135 k-points, 1,080-point k-mesh for the density of states, spin-polarised): 26 to 34 s each on 16 vCPUs (Intel Xeon).", "r²SCAN+SOC single point with density of states (12 atoms, 135 k-points, 1,080-point k-mesh for the density of states): 2.0 min on 16 vCPUs (Intel Xeon).", "Together these used 7.5 vCPU-hours."]}}